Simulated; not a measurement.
{"formula": "La6Zn23Ge", "space_group": "Fm-3m", "property": "electric field gradients and quadrupole couplings", "method": {"name": "r²SCAN", "program": "dft", "known_error": "In our tests on 74 crystals, 83 quadrupole couplings of various elements lay typically 10% from the measured ones, and within 25% four times in five, though small ones can be far off."}, "notes": ["The gradients are for atoms at rest. Vzz is the tensor's principal value of largest size. A coupling is the size of eQVzz/h, for the isotope's tabulated quadrupole moment Q (Stone, IAEA, INDC(NDS)-0833, 2021). A site's number counts its element's sites in the structure's order."], "caution": "Some of these results are doubtful; see the notes after them.", "values": {"sites": {"La": {"Vzz_1e21_V_per_m2": -0.37, "asymmetry": 0.0, "Vzz_axis": "along ⟨100⟩ (towards a neighbouring Ge)", "isotope": "139La", "quadrupole_coupling_size_MHz": 1.82, "highest_NQR_line_MHz": 0.391}, "Zn1": {"Vzz_1e21_V_per_m2": 0.0}, "Zn2": {"Vzz_1e21_V_per_m2": -0.63, "asymmetry": 0.34, "isotope": "67Zn", "quadrupole_coupling_size_MHz": 1.85, "highest_NQR_line_MHz": 0.542}, "Zn3": {"Vzz_1e21_V_per_m2": -1.17, "asymmetry": 0.0, "isotope": "67Zn", "quadrupole_coupling_size_MHz": 3.44, "highest_NQR_line_MHz": 1.03}, "Zn4": {"Vzz_1e21_V_per_m2": -0.88, "asymmetry": 0.0, "isotope": "67Zn", "quadrupole_coupling_size_MHz": 2.61, "highest_NQR_line_MHz": 0.782}, "Ge": {"Vzz_1e21_V_per_m2": 0.0}}}, "structure": {"cell": {"a": 13.169}, "sites": [["La", "24e", 0.2763, 0, 0], ["Zn", "4a", 0, 0, 0], ["Zn", "24d", 0, 0.25, 0.25], ["Zn", "32f", 0.1303, 0.1303, 0.1303], ["Zn", "32f", 0.325, 0.325, 0.325], ["Ge", "4b", 0.5, 0.5, 0.5]], "relaxed_in": "r²SCAN", "starting_structure": "a guess, made by putting other elements into another crystal's structure, and relaxing or resizing it with learned potentials"}, "ground_state": {"method": "r²SCAN", "program": "dft", "energy_above_hull_meV_per_atom": 60, "magnetic_order": "none"}, "notes_on_the_results": {"notes": ["At La, a coarser mesh of k-points changes the gradient by 22%.", "Among the atoms of La, Vzz lies along 3 different directions.", "At Zn2, Zn3 and Zn4, a coarser mesh of k-points may change the gradient by up to a quarter, or by 0.04 × 10²¹ V/m² where it is small."]}, "run_times": {"this_property": ["r²SCAN single point with electric field gradients (30 atoms, 6×6×6 k-mesh): 26 s on 16 vCPUs (Intel Xeon).", "r²SCAN single point with electric field gradients (30 atoms, 5×5×5 k-mesh): 87 s on 4 vCPUs (Intel Xeon).", "Together these used 13 vCPU-minutes."]}}